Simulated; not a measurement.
{"formula": "Zn2PI", "space_group": "I-42d", "property": "relaxed structure and formation energy", "method": {"name": "r²SCAN+rVV10", "program": "dft"}, "notes": ["A learned potential took the relaxation's first steps, and DFT finished it. No distortion of lower symmetry was looked for, except any that an order of spins or orbitals brings, so the crystal may be unstable against one.", "The values with spin–orbit coupling rest on a further run, with no atom moved. All the others leave it out.", "The hull is built from a list of measured and predicted phases of these elements, in the same method. Most of those were relaxed by a learned potential and then loosely by DFT, which in a few left the potential's cell as it was.", "Our list of phases has no other structure of this formula, so none was compared.", "The gap in r²SCAN+rVV10 is typically 20 to 30% too narrow, by our tests.", "With spin–orbit coupling a gap in r²SCAN+rVV10 is usually too narrow, so it needn't be nearer the real one than the gap without."], "values": {"formation_energy_eV_per_atom": -0.426, "energy_above_hull_meV_per_atom": 0, "cohesive_energy_eV_per_atom": 2.52, "band_gap_eV": 2.4, "gap_is_direct": true, "least_direct_gap_eV": 2.4, "density_g_per_cm3": 4.75, "volume_Å3_per_atom": 25.22, "magnetic_order": "none", "formation_energy_with_spin_orbit_eV_per_atom": -0.42, "band_gap_with_spin_orbit_eV": 2.26, "least_direct_gap_with_spin_orbit_eV": 2.26, "dimensions_of_bonding": 3, "is_polar": false, "nearest_neighbours_Å": {"Zn–P": 2.28, "Zn–I": 2.87}, "neighbours": {"Zn": "2 P at 2.28 Å (130° apart) and 2 I at 2.87 Å [ZnP₂I₂ tetrahedron, angles 92 to 130°]", "P": "4 Zn at 2.28 Å", "I": "4 Zn at 2.87 Å"}, "shortest_distances_of_other_pairs_Å": {"Zn–Zn": 3.52}, "lowest_mixture_of_other_formulas": [{"formula": "Zn3PI3", "space_group": "Pm", "share_of_atoms": 0.583, "formation_energy_eV_per_atom": -0.536, "structure_is_by_analogy": true}, {"formula": "Zn3P2", "space_group": "P4_2/nmc", "share_of_atoms": 0.417, "formation_energy_eV_per_atom": -0.256, "structure_is_from": "the Materials Project"}], "energy_above_that_mixture_meV_per_atom": -7}, "structure": {"cell": {"a": 5.904, "c": 11.578}, "sites": [["Zn", "8d", 0.1627, 0.25, 0.125], ["P", "4a", 0, 0, 0], ["I", "4b", 0, 0, 0.5]], "relaxed_in": "r²SCAN+rVV10", "before_relaxation": {"source": "a calculated one from the Open Quantum Materials Database", "space_group": "I-42d", "cell": {"a": 5.999, "c": 11.712}, "sites": [["Zn", "8d", 0.1604, 0.25, 0.125], ["P", "4a", 0, 0, 0], ["I", "4b", 0, 0, 0.5]]}}, "notes_on_the_results": {"notes": ["Through its 2 P and 2 I, Zn shares corners with 12 Zn (Zn–P/I–Zn 101 to 119°).", "The formation energy is relative to hcp Zn, black P (measured enthalpies usually start from red P or else from white P, which lies higher) and solid I₂.", "The relaxed crystal is itself among the listed phases, one from OQMD.", "No moments survive from a start with parallel spins.", "The band gap is direct, at Γ."], "on_the_method": {"known_error": "On compounds with a large volume per atom in our tests, it missed measured formation enthalpies by 0.06 eV per atom and volumes by 1.7% on average. Its competing phases and elements may have used any of our builds. Put on one zero, their energies agreed within 0.13 meV per atom in nine of ten, but about one magnetic run in fifty ended in another state."}}, "run_times": {"relaxation_and_ground_state": ["The learned potential PET-MAD, first guess at the structure, which DFT may not use (8 atoms): 11 s on 4 vCPUs (Intel Xeon).", "r²SCAN+rVV10 single point, 3 runs (8 atoms): from 7 s (32 k-points) to 28 s (75 k-points, spin-polarised) on 4 vCPUs (Intel Xeon), summing to 51 s.", "r²SCAN+rVV10 relaxation (8 atoms, 75 k-points, 4 steps): 16 s on 4 vCPUs (Intel Xeon).", "r²SCAN+rVV10 single point with band energies, 2 runs (8 atoms, 75 k-points): 12 s (bands at 18 k-points) and 19 s (bands at 49 k-points) on 4 vCPUs (Intel Xeon).", "r²SCAN+rVV10+SOC single point with band energies (8 atoms, 32 k-points, bands at 8 k-points): 22 s on 4 vCPUs (Intel Xeon).", "r²SCAN+rVV10+SOC single point with band energies (8 atoms, 32 k-points, with a search for the band edges over many further k-points): 8 s on 16 vCPUs (AMD EPYC).", "Together these used 11 vCPU-minutes."]}}